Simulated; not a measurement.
{"series": "Capture at the (+2/+1) level of Y_Hf in monoclinic HfO₂, alone and with a neighbouring defect", "what_changes": "the neighbour", "about": "These values are gathered from the members' own records, and the series may have further members that aren't given here. A pair of members is compared in the methods that have both. The methods disagree on it if two put it in opposite orders, each by more than any stated margin, and it's otherwise too close to tell if one is within that margin. Signs are counted likewise. A percentage is null where the mean size is within the margin. Agreement between methods doesn't show that they're right.", "quantities": [{"quantity": "the level above the valence band, in eV", "methods_and_checks": ["DFT, in supercells of 120 to 224 sites, with the screened hybrid HSE06, r²SCAN with 1/ε∞ of exact exchange (DD-r²SCAN), the middle-range hybrid HISS and plain r²SCAN. Each has its own band edges and its own curves, along the line between the two charges' minima. A small v is a vacancy. HSE06's levels passed their lab check, missing 55 measured ones, mostly in Si, Ge and GaN, by 0.13 eV on average (10% of the gap), while HISS's and r²SCAN's failed it. HSE06's differences within a host missed by 0.14 eV, nearly their own mean size, its only three in oxides were about 0.4 eV too shallow, and no gate oxide or silicon nitride was checked."], "members": [{"member": "C_O–Y_Hf", "note": "It lies on site 2 of O's 2 kinds (3 Hf at a mean 2.08 Å in the crystal). +1 is never the stable charge. Its own record has further notes. In C_O–Y_Hf(+2), C has left its site.", "HSE06": 3.29, "DD-r²SCAN": 3.79, "HISS": 3.9, "r²SCAN": 2.52}, {"member": "N_O–Y_Hf", "note": "It lies on site 2 of O's 2 kinds (3 Hf at a mean 2.08 Å in the crystal). Its own record has further notes.", "HSE06": 1.67, "DD-r²SCAN": 1.9, "HISS": 2.11, "r²SCAN": 0.8}, {"member": "Mg_Hf–Y_Hf", "note": "Its own record has further notes. The search for starts, in HSE06 or r²SCAN, met a state well under its own lowest Mg_Hf–Y_Hf(+1), at this charge or another, in which the host had rearranged further or another defect had formed. That state wasn't taken as a start.", "DD-r²SCAN": 0.64, "HISS": 0.67}, {"member": "Si_Hf–Y_Hf", "note": "Its own record has further notes. The search for starts, in HSE06 or r²SCAN, met a state well under its own lowest Si_Hf–Y_Hf(+2), at this charge or another, in which the host had rearranged further or another defect had formed. That state wasn't taken as a start. The search for starts, in HSE06 or r²SCAN, met a state well under its own lowest Si_Hf–Y_Hf(+1), at this charge or another, in which the host had rearranged further or another defect had formed. That state wasn't taken as a start.", "HSE06": 0.25, "DD-r²SCAN": 0.74, "HISS": 0.74}, {"member": "S_O–Y_Hf", "note": "It lies on site 2 of O's 2 kinds (3 Hf at a mean 2.08 Å in the crystal). +2 is never the stable charge. Its own record has further notes. In S_O–Y_Hf(+2), S has left its site. In S_O–Y_Hf(+1), S has left its site.", "HSE06": 1.28, "DD-r²SCAN": 1.7, "HISS": 1.72, "r²SCAN": 0.62}, {"member": "Sc_Hf–Y_Hf", "note": "Its own record has further notes. It's outside the gap in r²SCAN. The search for starts, in HSE06 or r²SCAN, met a state well under its own lowest Sc_Hf–Y_Hf(+2), at this charge or another, in which the host had rearranged further or another defect had formed. That state wasn't taken as a start.", "HSE06": 0.24, "DD-r²SCAN": 0.68, "HISS": 0.7}, {"member": "Y_Hf–Cu_i", "HSE06": 0.87, "DD-r²SCAN": 1.18, "HISS": 1.15}]}, {"quantity": "the mean of the two charges' relaxation energies, in eV", "methods_and_checks": ["DFT, in supercells of 120 to 224 sites, with the screened hybrid HSE06, r²SCAN with 1/ε∞ of exact exchange (DD-r²SCAN), the middle-range hybrid HISS and plain r²SCAN. Each has its own band edges and its own curves, along the line between the two charges' minima. A small v is a vacancy. These missed their lab check: 20 in HSE06, mostly in GaN, were too large by 0.17 eV on average (53% of their mean), as an offset and not a factor, though changes within a host were good to 28%."], "members": [{"member": "C_O–Y_Hf", "note": "It lies on site 2 of O's 2 kinds (3 Hf at a mean 2.08 Å in the crystal). +1 is never the stable charge. Its own record has further notes. In C_O–Y_Hf(+2), C has left its site.", "HSE06": 1.13, "DD-r²SCAN": 1.17, "HISS": 1.21, "r²SCAN": 1.07}, {"member": "N_O–Y_Hf", "note": "It lies on site 2 of O's 2 kinds (3 Hf at a mean 2.08 Å in the crystal). Its own record has further notes. r²SCAN's rests on an extended curve.", "HSE06": 2.88, "DD-r²SCAN": 3.06, "HISS": 3.26, "r²SCAN": 2.61}, {"member": "Mg_Hf–Y_Hf", "note": "Its own record has further notes. HSE06's, DD-r²SCAN's and HISS's rest on an extended curve.", "HSE06": 1.13, "DD-r²SCAN": 1.21, "HISS": 1.41}, {"member": "Si_Hf–Y_Hf", "note": "Its own record has further notes. HSE06's and DD-r²SCAN's rest on an extended curve.", "HSE06": 0.98, "DD-r²SCAN": 1.12, "HISS": 1.25}, {"member": "S_O–Y_Hf", "note": "It lies on site 2 of O's 2 kinds (3 Hf at a mean 2.08 Å in the crystal). +2 is never the stable charge. Its own record has further notes. In S_O–Y_Hf(+2), S has left its site. In S_O–Y_Hf(+1), S has left its site. r²SCAN's rests on an extended curve.", "HSE06": 1.25, "DD-r²SCAN": 1.32, "HISS": 1.42, "r²SCAN": 1.08}, {"member": "Sc_Hf–Y_Hf", "note": "Its own record has further notes. HSE06's, DD-r²SCAN's and HISS's rest on an extended curve.", "HSE06": 1.09, "DD-r²SCAN": 1.18, "HISS": 1.31}, {"member": "Y_Hf–Cu_i", "HSE06": 1.07, "DD-r²SCAN": 1.11, "HISS": 1.19, "r²SCAN": 0.88}], "agreement": {"margin": 0.03, "all methods": {"on_each_member's_sign": {"agree": 7, "disagree": 0}, "on_each_pair's_order": {"agree": 12, "disagree": 3, "too_close_to_tell": 6}}, "DD-r²SCAN against HSE06": {"on_each_member's_sign": {"agree": 7, "disagree": 0}, "on_each_pair's_order": {"agree": 16, "disagree": 0, "too_close_to_tell": 5}, "mean_difference": 0.0914, "mean_absolute_difference_as_percent_of_the_mean_size": 6.7, "mean_absolute_difference_in_changes_between_members_as_percent_of_their_mean_size": 10.5}, "HISS against HSE06": {"on_each_member's_sign": {"agree": 7, "disagree": 0}, "on_each_pair's_order": {"agree": 14, "disagree": 3, "too_close_to_tell": 4}, "mean_difference": 0.217, "mean_absolute_difference_as_percent_of_the_mean_size": 15.9, "mean_absolute_difference_in_changes_between_members_as_percent_of_their_mean_size": 21.6}, "r²SCAN against HSE06": {"on_each_member's_sign": {"agree": 4, "disagree": 0}, "on_each_pair's_order": {"agree": 5, "disagree": 0, "too_close_to_tell": 1}, "mean_difference": -0.172, "mean_absolute_difference_as_percent_of_the_mean_size": 10.9, "mean_absolute_difference_in_changes_between_members_as_percent_of_their_mean_size": 11.7}}}, {"quantity": "the classical barrier to capturing an electron, in eV, where the level is in the gap and the curves give one under 2.5", "methods_and_checks": ["DFT, in supercells of 120 to 224 sites, with the screened hybrid HSE06, r²SCAN with 1/ε∞ of exact exchange (DD-r²SCAN), the middle-range hybrid HISS and plain r²SCAN. Each has its own band edges and its own curves, along the line between the two charges' minima. A small v is a vacancy. These missed their lab check: half of 16 in HSE06 were 0.12 to 2.3 eV where the measured activation energy is under 0.09, so a high one doesn't show that the real capture is slow."], "members": [{"member": "C_O–Y_Hf", "note": "It lies on site 2 of O's 2 kinds (3 Hf at a mean 2.08 Å in the crystal). +1 is never the stable charge. Its own record has further notes. In C_O–Y_Hf(+2), C has left its site."}, {"member": "N_O–Y_Hf", "note": "It lies on site 2 of O's 2 kinds (3 Hf at a mean 2.08 Å in the crystal). Its own record has further notes. HSE06's, DD-r²SCAN's, HISS's and r²SCAN's rest on an extended curve.", "HSE06": 0.01, "DD-r²SCAN": 0.0, "HISS": 0.02, "r²SCAN": 0.0}, {"member": "Mg_Hf–Y_Hf", "note": "Its own record has further notes. HSE06's is over 2.5."}, {"member": "Si_Hf–Y_Hf", "note": "Its own record has further notes. HSE06's is over 2.5."}, {"member": "S_O–Y_Hf", "note": "It lies on site 2 of O's 2 kinds (3 Hf at a mean 2.08 Å in the crystal). +2 is never the stable charge. Its own record has further notes. In S_O–Y_Hf(+2), S has left its site. In S_O–Y_Hf(+1), S has left its site."}, {"member": "Sc_Hf–Y_Hf", "note": "Its own record has further notes. HSE06's is over 2.5."}, {"member": "Y_Hf–Cu_i", "note": "HSE06's is over 2.5. r²SCAN's rests on an extended curve."}]}, {"quantity": "the classical barrier to capturing a hole, in eV, where the level is in the gap and the curves give one under 2.5", "methods_and_checks": ["DFT, in supercells of 120 to 224 sites, with the screened hybrid HSE06, r²SCAN with 1/ε∞ of exact exchange (DD-r²SCAN), the middle-range hybrid HISS and plain r²SCAN. Each has its own band edges and its own curves, along the line between the two charges' minima. A small v is a vacancy. These missed their lab check: half of 16 in HSE06 were 0.12 to 2.3 eV where the measured activation energy is under 0.09, so a high one doesn't show that the real capture is slow."], "members": [{"member": "C_O–Y_Hf", "note": "It lies on site 2 of O's 2 kinds (3 Hf at a mean 2.08 Å in the crystal). +1 is never the stable charge. Its own record has further notes. In C_O–Y_Hf(+2), C has left its site."}, {"member": "N_O–Y_Hf", "note": "It lies on site 2 of O's 2 kinds (3 Hf at a mean 2.08 Å in the crystal). Its own record has further notes.", "HSE06": 0.01, "DD-r²SCAN": 0.0, "HISS": 0.0}, {"member": "Mg_Hf–Y_Hf", "note": "Its own record has further notes. HSE06's and DD-r²SCAN's rest on an extended curve.", "DD-r²SCAN": 0.06, "HISS": 0.09}, {"member": "Si_Hf–Y_Hf", "note": "Its own record has further notes. DD-r²SCAN's rests on an extended curve.", "DD-r²SCAN": 0.03, "HISS": 0.05}, {"member": "S_O–Y_Hf", "note": "It lies on site 2 of O's 2 kinds (3 Hf at a mean 2.08 Å in the crystal). +2 is never the stable charge. Its own record has further notes. In S_O–Y_Hf(+2), S has left its site. In S_O–Y_Hf(+1), S has left its site. r²SCAN's rests on an extended curve.", "HSE06": 0.01, "DD-r²SCAN": 0.09, "HISS": 0.07, "r²SCAN": 0.03}, {"member": "Sc_Hf–Y_Hf", "note": "Its own record has further notes. HSE06's, DD-r²SCAN's and HISS's rest on an extended curve.", "DD-r²SCAN": 0.05, "HISS": 0.08}, {"member": "Y_Hf–Cu_i", "HSE06": 0.01, "DD-r²SCAN": 0.0, "HISS": 0.0, "r²SCAN": 0.03}]}]}